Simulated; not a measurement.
{"formula": "NaErW2O8", "space_group": "I-4", "property": "band gap", "method": {"name": "HSE06, without phonons or spin–orbit coupling, but for the values that name the coupling", "program": "our DFT code"}, "notes": ["HSE06's band edges were sought on its k-mesh, at points where the ground state's bands lie at or near their edges, and where its own levels pointed to a narrower gap. So a place that symmetry doesn't fix is usually taken from those bands, and is only rough.", "Real 4f levels can lie within the gap, and absorb light below it.", "Coordinates of k are in the reciprocal axes of the conventional cell.", "The remaining notes are on the crystal's structure and ground state.", "Er is calculated as trivalent, with its 4f electrons held in the core, so their moment and levels are left out. Its PAW file is pslibrary's, regenerated with an added f projector that was set by agreement with VASP.", "The ground state's values with spin–orbit coupling are our DFT code's without it, plus the changes that VASP finds in r²SCAN, since our DFT code can't add it with our PAW files that hold 4f electrons in the core."], "values": {"band_gap_eV": 5.34, "gap_type": "indirect, but nearly direct", "valence_top_at": "Γ", "conduction_bottom_at": "near k = (0, 0, 0.44)", "least_direct_gap_eV": 5.35, "least_direct_gap_at": "Γ", "band_gap_with_spin_orbit_eV": 5.27, "least_direct_gap_with_spin_orbit_eV": 5.28}, "structure": {"cell": {"a": 5.165, "c": 11.132}, "sites": [["Na", "2a", 0, 0, 0], ["Er", "2c", 0, 0.5, 0.25], ["W", "2b", 0, 0, 0.5], ["W", "2d", 0, 0.5, 0.75], ["O", "8g", 0.1503, 0.2439, 0.4094], ["O", "8g", 0.1679, 0.7441, 0.8333]], "relaxed_in": "r²SCAN", "starting_structure": "a calculated one from the Open Quantum Materials Database"}, "ground_state": {"method": "r²SCAN", "program": "our DFT code", "energy_above_hull_meV_per_atom": 0, "band_gap_eV": 4.26, "band_gap_with_spin_orbit_eV": 4.19, "magnetic_order_without_4f_moments": "none"}, "notes_on_the_results": {"notes": ["At their nearest, the two edges' k-points lie 0.25 Å⁻¹ apart.", "The gap with spin–orbit coupling is HSE06's, less the 0.07 eV that the coupling takes from the gap in VASP's r²SCAN on this structure. That is only an estimate. The least direct gap with it is estimated in the same way. The coupling can't be added in our DFT code, since our PAW files with 4f electrons in the core are only scalar-relativistic."], "on_the_method": {"known_error": "In our tests on 35 oxides of early transition metals to which it gave over 4 eV, HSE06's gap was always wider than the measured one, mostly an edge of absorption, by 1.0 eV on average."}}, "run_times": {"this_property": ["Our DFT code, HSE06 single point with band energies (12 atoms, 32 k-points, bands at 5 k-points): 30 s on 16 vCPUs (Intel Xeon)."]}}